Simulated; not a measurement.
{"formula": "SrCa2CoF8", "space_group": "P2/m", "property": "electric field gradients and quadrupole couplings", "method": {"name": "r²SCAN+U (U = 2.3 eV on Co)", "program": "dft", "known_error": "In our tests on 74 crystals, none a known magnet or with a U, 83 quadrupole couplings lay typically 10% from the measured ones, but small ones can be far off, and in four salts with nearly degenerate d orbitals Fe's Mössbauer splittings were mostly 1.6 to 3 times too large."}, "notes": ["The gradients are for atoms at rest. Vzz is the tensor's principal value of largest size. A coupling is the size of eQVzz/h, for the isotope's tabulated quadrupole moment Q (Stone, IAEA, INDC(NDS)-0833, 2021). A site's number counts its element's sites in the structure's order.", "The gradients are those of the magnetic state, whose order, uneven filling of the orbitals or slight distortion can give a site a gradient or an asymmetry that the structure's symmetry forbids. Where it makes a site's atoms differ, the largest is given. An NQR line leaves out the hyperfine field of that order, which would split it.", "The remaining notes are on the crystal's structure and ground state.", "In our tests on five chlorides and bromides, the gap in r²SCAN with a U was up to 1.5 eV too narrow. We have tested no fluoride, whose gap may be several eV too narrow.", "r²SCAN+U can choose the wrong magnetic order, or give one to a crystal that really has none."], "caution": "Some of these results are doubtful; see the notes after them.", "values": {"sites": {"Sr": {"Vzz_1e21_V_per_m2": -1.34, "asymmetry": 0.61, "isotope": "87Sr", "quadrupole_coupling_size_MHz": 9.88, "highest_NQR_line_MHz": 1.6}, "Ca": {"Vzz_1e21_V_per_m2": 0.8, "asymmetry": 0.26, "isotope": "43Ca", "quadrupole_coupling_size_MHz": 0.789, "highest_NQR_line_MHz": 0.168}, "Co": {"Vzz_1e21_V_per_m2": 3.91, "asymmetry": 0.17, "Vzz_axis": "at 71° to its shortest bond (to F)", "isotope": "59Co", "quadrupole_coupling_size_MHz": 39.7, "highest_NQR_line_MHz": 8.48}, "F1": {"Vzz_1e21_V_per_m2": 1.25, "asymmetry": 0.81}, "F2": {"Vzz_1e21_V_per_m2": 3.4, "asymmetry": 0.57}, "F3": {"Vzz_1e21_V_per_m2": 3.82, "asymmetry": 0.26}}}, "structure": {"cell": {"a": 3.9, "b": 7.576, "c": 5.41, "beta": 92.22}, "sites": [["Sr", "1a", 0, 0, 0], ["Ca", "2l", 0.5, 0.2643, 0.5], ["Co", "1b", 0, 0.5, 0], ["F", "2m", 0.4934, 0, 0.7338], ["F", "2n", 0.4688, 0.5, 0.2313], ["F", "4o", 0.0163, 0.2749, 0.7527]], "relaxed_in": "r²SCAN+U (U = 2.3 eV on Co)", "starting_structure": "a calculated one from the Alexandria database"}, "ground_state": {"method": "r²SCAN+U", "program": "dft", "energy_above_hull_meV_per_atom": 53, "magnetic_order": "antiferromagnetic"}, "notes_on_the_results": {"notes": ["By Löwdin's projections, Co's d orbitals hold 7.16 electrons, and dxy + dx²−y² − (dxz + dyz)/2 − dz² is +0.04, with z along the axis of Vzz. These counts move charge from anions to cations, so they compare only between sites with like neighbours, and to about 0.03 electron. A positive imbalance makes Vzz more positive, but uneven p orbitals, which aren't counted, often outweigh it.", "Where the asymmetry is near 1, Vzz's sign and axis say little.", "The remaining notes are on the crystal's structure and ground state.", "The electrons with a U may settle in several states, and this is the lowest that a search found in this cell."]}, "run_times": {"this_property": ["r²SCAN+U single point with electric field gradients (24 atoms, 120 k-points, spin-polarised): 24 s on 16 vCPUs (AMD EPYC).", "r²SCAN+U single point (24 atoms, 120 k-points, spin-polarised): 30 s on 16 vCPUs (AMD EPYC).", "Together these used 14 vCPU-minutes."]}}